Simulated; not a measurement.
{"material": "amorphous Ta₅₁Ti₄₉ oxide", "nominal_atomic_percent": {"O": 69.28, "Ta": 15.67, "Ti": 15.05}, "how_its_cells_were_made": "The learned potential PET-MAD-S 1.6 cooled 6 melts of about 102 atoms (starting temperature 3700 to 4200 K) at 81 to 93 K/ps, with its pressure corrected to DFT's, to 45% of their starting temperature, and then to 300 K in a few ps. VASP, in r²SCAN+rVV10 without spin, then relaxed each glass's atoms and volume at 0 K. Springs kept the hot anions from pairing. So fast a quench leaves more disorder than a real glass has, and the composition may really crystallise or unmix.", "cells": 6, "density": {"method": "The volume that VASP's r²SCAN+rVV10 gave after the learned potential's quench.", "known_error": "It was 4% from the measured density (root mean square) in 45 oxide glasses and dense films.", "g_per_cm3": 6.12}, "thermal_conductivity": {"method": "Calculated by the harmonic theory of Allen and Feldman, in r²SCAN+rVV10 without spin, by our plane-wave PAW DFT code. That relaxed each cell's atoms again at its volume, to 0.003 eV/Å, and found its force constants by perturbation theory, at 500 eV and Γ. They were interpolated to 4×4×4 wavevectors, with the long-ranged forces of the Born charges. A mode's diffusivity sums its couplings to the others by the heat flux, and we gave that sum's delta function a Gaussian's standard deviation of 1.1 to 1.2 meV, which is four spacings of the lower half of the modes. The modes have Bose–Einstein statistics, and the structure is frozen at every temperature. Anharmonicity, the long free paths of sound waves, any electrons' heat and a film's interfaces are left out.", "known_error": "It usually reads low, and it failed its check on films. For about 55 bulk oxide glasses at room temperature, it gave a median 0.8 of the measured value, and 0.65 to 1.1 for eight in ten. About a quarter of those were measured as diffusivities, which we multiplied by our own heat capacities. For 19 oxide and nitride films the median was 0.8 too, but that range was 0.5 to 1.6, and it predicted the changes between one laboratory's films no better than assuming none. In–Zn and In–Ga–Zn oxides read 0.45 to 0.75, and no oxide of Hf or Zr could be checked. Other temperatures are nearly unchecked, and the cold values can be much lower still, as Si₃N₄'s was at 100 K.", "numerical_tests": "In tests on three to fourteen oxide cells each, other k-points, a higher cutoff or HSE06 moved the value at 300 K by under 2%. Twice the atoms moved Al₂O₃'s by 2%, and SiO₂'s by −1 ± 8%. VASP's force constants, with our own sum, agreed within 3% in two cells.", "at_300_k_w_per_m_k": 0.806, "its_standard_error_over_the_cells": 0.01, "by_cell_at_300_k_w_per_m_k": {"1": 0.782, "2": 0.771, "3": 0.785, "4": 0.863, "5": 0.82, "6": 0.816}, "thermal_diffusivity_at_300_k_mm2_per_s": 0.337, "by_temperature_w_per_m_k": {"100 K": 0.382, "150 K": 0.54, "200 K": 0.656, "250 K": 0.742, "300 K": 0.806, "400 K": 0.89, "500 K": 0.939, "600 K": 0.969}}, "minimum_thermal_conductivity": {"method": "Cahill and Pohl's formula, for comparison, with the speeds of sound from Voigt's averages of VASP's r²SCAN+rVV10 elastic constants. For those a learned potential proposed how the ions follow a strain.", "known_error": "For about 75 oxides and nitrides, the value at 300 K was a median 1.0 times the measured one, and 0.7 to 1.6 for eight in ten. Such cells' Young's moduli average about a fifth under the measured ones, so the speeds are probably a tenth low.", "longitudinal_and_transverse_speeds_km_per_s": [4.72, 2.56], "at_300_k_w_per_m_k": 0.91, "at_high_temperature_w_per_m_k": 1.0}, "thermodynamics": {"method": "Our harmonic sums over the same r²SCAN+rVV10 modes of our DFT code, at constant volume.", "known_error": "They weren't checked against measurements. They leave out anharmonicity, expansion, the glass transition and the configurational entropy.", "heat_capacity_j_per_g_k": {"100 K": 0.156, "150 K": 0.238, "200 K": 0.304, "250 K": 0.354, "300 K": 0.391, "400 K": 0.44, "500 K": 0.469, "600 K": 0.487}, "vibrational_entropy_at_300_k_j_per_k_and_mole_of_atoms": 18.8, "zero_point_energy_mev_per_atom": 73.3}, "vibrations": {"method": "Our sums over the same harmonic r²SCAN+rVV10 modes and Allen–Feldman diffusivities of our DFT code, with the cells pooled. A participation ratio is 1 where all atoms share a mode's energy equally.", "known_error": "They weren't checked against measurements. In four cells of various glasses, VASP's wavenumbers agreed within about 5 cm⁻¹ (root mean square). So small a cell describes the lowest band poorly, and overstates a localised mode's participation ratio.", "columns": ["per cent of the modes", "their mean diffusivity in mm²/s", "per cent of the conductivity at 300 K", "their mean participation ratio at Γ", "per cent of the infrared intensity at Γ, by the Born charges of every cell"], "by_wavenumber_per_cm": {"0 to 100": [8.8, 0.539, 19.0, 0.22, 0.7], "100 to 200": [16.0, 0.372, 23.1, 0.37, 4.3], "200 to 300": [17.0, 0.334, 20.4, 0.42, 12.5], "300 to 400": [14.5, 0.307, 14.4, 0.39, 16.9], "400 to 500": [12.5, 0.246, 8.6, 0.33, 16.2], "500 to 600": [10.4, 0.239, 5.8, 0.27, 19.6], "600 to 700": [9.3, 0.246, 4.4, 0.25, 17.5], "700 to 800": [3.7, 0.285, 1.6, 0.23, 6.0], "800 to 900": [4.6, 0.34, 1.8, 0.23, 4.4], "900 to 1000": [3.2, 0.263, 0.8, 0.14, 1.8], "1000 to 1100": [0.2, 0.025, 0.0, 0.06, 0.1]}}, "dielectric_response": {"method": "Perturbation theory in r²SCAN+rVV10 by our DFT code, on a shifted 2×2×2 mesh, with the ions' part from the harmonic modes at Γ. One soft mode can dominate that part in a cell, so these are medians over every cell.", "known_error": "These weren't themselves checked against measurements. In 356 oxide cells both constants were a median 2% above those of a method in VASP, whose static constant erred by about 25% against measured oxides. That one was 1.6 to 1.8 times too high for five of nine films with much La or Zr, and only 0.4 to 0.6 of the four highest measured constants, those of Nb₂O₅, SrTa₂O₆, LaLuO₃ and a bismuth borate.", "electronic_dielectric_constant": 4.83, "static_dielectric_constant": 24.7, "mean_born_charges_e": {"O": -2.57, "Ta": 6.43, "Ti": 5.26}}, "run_times": ["r²SCAN+rVV10 relaxation, perturbation theory with a field and Allen–Feldman sums in our DFT code, 6 runs (101 to 104 atoms): 510 to 887 s each on 16 vCPUs (AMD EPYC)."]}